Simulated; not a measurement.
{"formula": "Y2Fe2CP2", "space_group": "C2/m", "property": "plasma frequency and Fermi velocity", "method": {"name": "r²SCAN", "program": "The DFT code and BoltzTraP2 26.3.1", "known_error": "In our tests on 28 metals, its plasma frequencies missed the measured ones by 13% in the median and were mostly too high, most of all in the magnets Fe and FeSn, at 1.7 and 2.6 times the measured."}, "notes": ["BoltzTraP2 interpolated the bands from 1444 irreducible k-points. The sums over the Fermi surface are at 300 K, without spin–orbit coupling, averaged over magnetic domains. The plasma frequency is Drude's, unscreened. All electrons are taken to have one mean free path λ, which isn't calculated. Correlations that make electrons heavier are left out.", "These are the figures of the magnetic order that is given, and can change much with that order.", "The remaining notes are on the crystal's structure and ground state.", "r²SCAN puts the magnetic metals Cr, Fe and Co too low in energy beside many of their compounds, so one that has been made can seem unstable, most of all where that element is among its competing phases.", "r²SCAN can give a metal moments that are too large, or that the real one lacks, and can choose the wrong order."], "caution": "The crystal's structure or ground state is in some doubt; see the notes after the results.", "structure": {"cell": {"a": 10.636, "b": 3.751, "c": 6.591, "beta": 125.21}, "sites": [["Y", "4i", 0.4407, 0, 0.697], ["Fe", "4i", 0.1935, 0, 0.0812], ["C", "2a", 0, 0, 0], ["P", "4i", 0.1797, 0, 0.722]], "relaxed_in": "r²SCAN", "starting_structure": "a calculated one, made by putting other elements into a structure from the Materials Project or the Crystallography Open Database and relaxing it with the learned potential PET-OMat"}, "values": {"plasma_frequency_eV": 2.17, "rms_fermi_velocity_1e5_m_per_s": 2.39, "resistivity_times_mean_free_path_1e-16_ohm_m2": 27.8, "lowest_plasma_frequency_eV": 1.81, "highest_plasma_frequency_eV": 2.66, "resistivity_times_mean_free_path_along_best_axis_1e-16_ohm_m2": 20.8, "resistivity_times_mean_free_path_along_worst_axis_1e-16_ohm_m2": 37.6}, "ground_state": {"method": "r²SCAN", "program": "dft", "energy_above_hull_meV_per_atom": 176, "magnetic_order": "antiferromagnetic"}, "notes_on_the_results": {"notes": ["The plasma frequency is 2.66 eV at 7° from the normal to the bc plane, 1.96 along b and 1.81 at 7° from c, with a root mean square of 2.17. On their own k-mesh, these sums have 0.49 states per eV and atom at the Fermi level.", "The resistivity times λ is 20.8 × 10⁻¹⁶ Ω m² at 6° from the normal to the bc plane, 29.9 along b and 37.6 at 6° from c, with a harmonic mean of 27.8.", "The remaining notes are on the crystal's structure and ground state.", "In its magnetic order, a distortion shifts atoms by up to 0.01 Å, which is averaged out in the structure that is given."]}, "run_times": {"this_property": ["r²SCAN single point with band energies, 7 runs (14 atoms, 480 k-points, spin-polarised): from 64 s (bands at 182 k-points) to 1.8 min (bands at 481 k-points) on 16 vCPUs (AMD EPYC), summing to 9.9 min.", "BoltzTraP2, band interpolation and Boltzmann transport, 3 runs (14 atoms, 10 bands): from 3 s (182 irreducible k-points) to 10 s (1,444 irreducible k-points) on 4 vCPUs (AMD EPYC), summing to 17 s.", "Together these used 2.7 vCPU-hours."]}}